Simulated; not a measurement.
{"property": "formation energy and charge levels of a defect in a 2D semiconductor or insulator", "host": "monolayer PtS₂ (1T)", "formula": "PtS2", "defect": "Co on a site of Pt beside a vacancy on a site of S", "symbol": "Co_Pt–v_S", "series": ["Atoms on a site of Pt, beside a vacancy on a site of S, in monolayer PtS₂, with what is put in changing", "Monolayers with Co on the site of a cation beside a vacancy on the site of an anion, with the host changing"], "method": "Plane-wave PAW DFT in our DFT code, on a free-standing monolayer that repeats only in its plane, with no symmetry and no vibrations. r²SCAN+rVV10 made 72 rough relaxations in a cell of 36 sites at one k-point, from different sites, remade bonds, random moves and net spins, and from the lowest neutral shapes among 120 relaxations in a learned potential. The search had no starts from the learned potential PET-MAD. In 3,051 other cases its starts gave a neutral form over 0.1 eV (4% of a typical gap) below the other first starts' in 1.0%, and such a form of another defect in 2.4%. That test covered only neutral states. r²SCAN+rVV10 relaxed the lowest few at each charge in the main cell of 75 sites at Γ, and HSE06, which has no dispersion here, relaxed the lowest few of those, and each charge's shape at the next. r²SCAN+rVV10 also tried HSE06's lowest. rev-vdW-DF2 relaxed only r²SCAN+rVV10's lowest, or failing that HSE06's. Each of these three functionals has its own lattice, which is held. Forces were brought under 0.025 eV/Å. The charges from −2 to +2 were tried. The screened hybrid is a single point on HSE06's structure. It is r²SCAN with a share of exact exchange that follows the sheet's calculated screening, from 7% at short range to 100% at long range. Spin–orbit coupling is only in the values that name it, which are single points with any moment along the normal. Each listed charge's lowest state in the main cell was tested by our DFT code's search for lower electronic states. A charged cell is corrected to a lone defect by our own form of the dielectric-slab correction (after Komsa and others, Phys. Rev. X 4, 031044), with r²SCAN+rVV10's static polarisabilities and the far atoms' potentials.", "lab_check_and_known_error": "This kind missed its lab check for levels, sites and ionisation energies, and passed it for the type of doping. The levels were measured by tunnelling in Mo and W dichalcogenides on substrates, while these sheets are free, and are themselves uncertain by 0.1 to 0.35 eV. With spin–orbit shifts added, HSE06's one-electron levels missed 21 measured depths by 0.30 eV on average (14% of the gap, against a mark of 10%), mostly by being shallower, and ordered 87% of clearly different pairs rightly. Its charge transition levels missed 12 by 0.29 eV (15%), the screened hybrid's by 0.27 (14%), and both ordered only 55% rightly. HSE06 had the measured type of doping in 24 of 26 cases, and the site, shape or spin in 10 of 14, some of them measured on thicker crystals, and two hosts' ionisation energies missed by 3% on average. Before doubtful measurements were set aside those were 25 of 29, 10 of 15 and, for three hosts, 6%. No formation energy was checked against a measurement. In r²SCAN+rVV10, and mostly in Mo and W dichalcogenides, a cell about twice as large moved formation energies and levels by 0.02 eV on average (under 1% of the mean energy or gap), though a shallow carrier's can move by 0.2. In that functional VASP repeated 49 formation energies to 0.02 eV on average (0.7% of their mean size), and 99 levels to under 0.01 eV (0.3% of the gap). In 59 cases from across this kind, a search with three times the starts found an HSE06 state that was over 0.1 eV lower (4% of a typical gap) at 10 of 195 charges, by up to 0.85 eV, though at none in a Mo or W dichalcogenide.", "definitions": "A defect counts as named while its guests stay near their sites and no other atom leaves its own by most of a bond. Other defects of the same atoms, such as swaps, weren't searched in full. Charge transition levels are thermodynamic, between the lowest shapes and spins found at each charge, and include the weakly screened energy of charging a sheet in vacuum. Of the band gaps, only the screened hybrid's and G₀W₀'s have that energy too, so a level just beyond another method's edge (a negative depth) can be inside a free sheet's gap. The screened hybrid's depths can be a few tenths of an eV too large, as its gap is mostly wider than G₀W₀'s and lacks spin–orbit coupling. A substrate or a dielectric would narrow the gap, and make donors and acceptors shallower. A carrier spreads over the cell if its mean weight on the outer half of the atoms is over 60% of that on all. A charge that is only such a carrier isn't counted, and a method that doesn't hold a charge has no value for its levels. A defect that is positive at mid-gap acts as a donor, and one that is negative as an acceptor, while a neutral one may still be a deep trap. There two charges are given where a level lies within 0.1 eV, and a neutral defect's spread carrier counts as given up. The screening length is 2π times the in-plane polarisability. One-electron levels are Kohn–Sham eigenvalues above that method's valence band, aligned by the far atoms with no charge correction. They're among the ten bands on either side of the last filled one, less those that spread over the cell. Without spin or spin–orbit coupling each holds two electrons. HSE06's solid reservoirs have r²SCAN+rVV10's cells, which are scaled to its own minimum unless they hold layers, chains or molecules. In a limit that is rich in one of the host's elements, the monolayer sets the other's, and no further compound is considered. A method in which the monolayer is unstable against its elements has no such limits. Heights count from the bent sheet, and nearest atoms are in Å from the defect's middle, with z along the normal. Moments are Hirshfeld's. A small v is a vacancy.", "notes": ["HSE06 suits metals poorly, so its formation energies that rest on metallic Pt are less sure, though the levels don't rest on that. In HSE06, r²SCAN+rVV10 and rev-vdW-DF2 that metal has a cohesion of about 4.9, 6.1 and 5.9 eV an atom.", "The functionals differ over magnetic metals, and HSE06 suits them least, so formation energies from metallic Co are less sure, though the levels don't rest on that. In HSE06, r²SCAN+rVV10 and rev-vdW-DF2 that metal has 2.0, 1.7 and 1.6 μB, and a cohesion of 3.2, 4.9 and 5.2 eV an atom.", "Co_Pt–v_S(0) has opposed moments in HSE06, which favours them, so it may be a broken-symmetry stand-in for the true spin state. Its largest moment is 2.0 μB there, and 0.2 in r²SCAN+rVV10.", "Co_Pt–v_S(-1) is counted, in r²SCAN+rVV10 and the runs that start from it, with a net spin of 0 μB.", "Co_Pt–v_S(-1) has opposed moments in HSE06, which favours them, so it may be a broken-symmetry stand-in for the true spin state. Its largest moment is 2.1 μB there, and 0.0 in r²SCAN+rVV10.", "Co_Pt–v_S(-2) is counted, in r²SCAN+rVV10 and the runs that start from it, with a net spin of 1 μB.", "Co_Pt–v_S(-2) has opposed moments in HSE06, which favours them, so it may be a broken-symmetry stand-in for the true spin state. Its largest moment is 2.6 μB there, and 0.9 in r²SCAN+rVV10.", "Co_Pt–v_S(-2) ended with other moments in rev-vdW-DF2 than it started with.", "In HSE06 the level to the charge +2 lies well inside the valence band, and isn't listed."], "host_values": {"lattice_constants_Å": {"HSE06": [3.525], "r²SCAN+rVV10": [3.524], "rev-vdW-DF2": [3.551]}, "bonds_in_HSE06_Å": {"Pt–S": [2.38]}, "band_gap_eV": {"HSE06": 2.69, "screened hybrid": 3.16, "r²SCAN+rVV10": 2.06, "rev-vdW-DF2": 1.76, "r²SCAN+rVV10 with spin–orbit coupling": 2.02, "G₀W₀ from r²SCAN, on HSE06's structure": 3.03}, "valence_band_from_the_vacuum_eV": {"HSE06": -7.02, "screened hybrid": -7.26, "r²SCAN+rVV10": -6.68, "rev-vdW-DF2": -6.56, "r²SCAN+rVV10 with spin–orbit coupling": -6.6}, "static_screening_length_in_r²SCAN+rVV10_Å": 37.1, "carriers_trapped_by_the_perfect_sheet": {"about": "In the same cells and methods, the sheet with no defect was searched for a pair of holes or of electrons that traps itself, from joined atoms and broken bonds, and in HSE06 for a single carrier, from a few distortions. A positive depth means that they are lower trapped than in the band, and a negative one that the state is metastable. No barrier to trapping was calculated, and none of this was checked against a measurement.", "states": [{"carriers": "an electron", "structure_in_HSE06": "No bond is made or broken. The largest moment is 0.37 μB, on Pt.", "transition": "(0/-1)", "below_the_conduction_band_eV": {"HSE06": -0.29, "screened hybrid": 0.0}}, {"carriers": "a hole", "structure_in_HSE06": "No bond is made or broken. The largest moment is 0.27 μB, on S.", "transition": "(+1/0)", "above_the_valence_band_eV": {"HSE06": -0.38}}]}, "formation_energy_eV_per_formula_unit": {"HSE06": -1.43, "r²SCAN+rVV10": -1.1, "rev-vdW-DF2": -0.99}}, "formation_energy_when_neutral_eV": {"from hcp Co, fcc Pt and α-S": {"HSE06": 2.3, "r²SCAN+rVV10": 2.4, "rev-vdW-DF2": 2.18}, "on the two limits": "They are lower bounds, since a guest's own compounds with the host's elements may form first, which can raise them by several eV.", "Pt-rich, with Co from hcp Co": {"HSE06": 1.58, "r²SCAN+rVV10": 1.85, "rev-vdW-DF2": 1.69}, "S-rich, with Co from hcp Co": {"HSE06": 0.86, "r²SCAN+rVV10": 1.3, "rev-vdW-DF2": 1.19}}, "energy_to_part_it_into_its_two_neutral_defects_eV": {"HSE06": 0.68, "r²SCAN+rVV10": 0.35, "rev-vdW-DF2": 0.37}, "charge_with_the_Fermi_level_at_mid_gap": {"HSE06": "0", "screened hybrid": "0", "r²SCAN+rVV10": "0", "rev-vdW-DF2": "0"}, "charges_stable_within_the_gap": {"HSE06": [1, 0, -1], "screened hybrid": [1, 0, -1]}, "charge_transition_levels": [{"transition": "(+1/0)", "from_the_vacuum_eV": {"HSE06": -6.53, "screened hybrid": -6.56, "r²SCAN+rVV10": -6.53, "rev-vdW-DF2": -6.56, "r²SCAN+rVV10 with spin–orbit coupling": -6.52}, "above_the_valence_band_eV": {"HSE06": 0.49, "screened hybrid": 0.7, "r²SCAN+rVV10": 0.15, "rev-vdW-DF2": 0.0, "r²SCAN+rVV10 with spin–orbit coupling": 0.08}, "below_the_conduction_band_eV": {"HSE06": 2.2, "screened hybrid": 2.46, "r²SCAN+rVV10": 1.91, "rev-vdW-DF2": 1.76, "r²SCAN+rVV10 with spin–orbit coupling": 1.94}}, {"transition": "(0/-1)", "caution": "Some of these results are doubtful; see the notes after them.", "from_the_vacuum_eV": {"HSE06": -5.35, "screened hybrid": -5.33, "r²SCAN+rVV10": -5.45, "rev-vdW-DF2": -5.48, "r²SCAN+rVV10 with spin–orbit coupling": -5.43}, "above_the_valence_band_eV": {"HSE06": 1.67, "screened hybrid": 1.93, "r²SCAN+rVV10": 1.23, "rev-vdW-DF2": 1.08, "r²SCAN+rVV10 with spin–orbit coupling": 1.17}, "below_the_conduction_band_eV": {"HSE06": 1.02, "screened hybrid": 1.23, "r²SCAN+rVV10": 0.83, "rev-vdW-DF2": 0.68, "r²SCAN+rVV10 with spin–orbit coupling": 0.85}, "notes_on_the_results": {"caution": ["At the charge -1, r²SCAN+rVV10 has another shape or spin than HSE06, and rev-vdW-DF2 starts from that."]}}, {"transition": "(-1/-2)", "caution": "Some of these results are doubtful; see the notes after them.", "from_the_vacuum_eV": {"HSE06": -4.19, "screened hybrid": -3.98, "r²SCAN+rVV10": -3.8, "rev-vdW-DF2": -3.92, "r²SCAN+rVV10 with spin–orbit coupling": -3.79}, "above_the_valence_band_eV": {"HSE06": 2.82, "screened hybrid": 3.29, "r²SCAN+rVV10": 2.88, "rev-vdW-DF2": 2.64, "r²SCAN+rVV10 with spin–orbit coupling": 2.81}, "below_the_conduction_band_eV": {"HSE06": -0.14, "screened hybrid": -0.12, "r²SCAN+rVV10": -0.82, "rev-vdW-DF2": -0.88, "r²SCAN+rVV10 with spin–orbit coupling": -0.79}, "notes_on_the_results": {"caution": ["In HSE06 and the screened hybrid the perfect sheet's own level for trapped electrons is deeper than this one or within 0.2 eV of it, so in this step the defect holds them little better, if at all. At the charge -1, r²SCAN+rVV10 has another shape or spin than HSE06, and rev-vdW-DF2 starts from that. At the charge -2, r²SCAN+rVV10 has another shape or spin than HSE06, and rev-vdW-DF2 starts from that."]}}], "agreement_of_the_methods": "HSE06, r²SCAN+rVV10 and rev-vdW-DF2 agree on the sign of the formation energy from the elements, and span 0.22 eV, or 9% of the largest. HSE06, screened hybrid, r²SCAN+rVV10 and rev-vdW-DF2 agree on its charge at mid-gap. From the vacuum, the 4 functionals' (+1/0) levels span 0.03 eV, or 1% of HSE06's gap. From the vacuum, the 4 functionals' (0/-1) levels span 0.15 eV, or 6% of HSE06's gap. From the vacuum, the 4 functionals' (-1/-2) levels span 0.39 eV, or 15% of HSE06's gap.", "states": [{"charge": 1, "method": "HSE06", "net_spin_μB": 2, "structure": "One Co lies 0.10 Å along the normal and 0.11 Å sideways from a site of Pt, with 5 S at 2.29 (×3), 2.31 and 2.37 Å. A site of S is empty, and around it Pt–Pt is 3.53 Å, against 3.53 Å in the perfect sheet. The two sites are 2.37 Å apart.", "largest_moments_μB": ["Co 2.03", "S 0.10", "S -0.08", "S -0.07", "S -0.06", "S -0.06"], "Bader_charges_e": ["Co +0.94"], "one_electron_levels_in_the_gap_eV": {"HSE06": ["0.06: up, filled, 78% on S, 19% on Pt", "0.33: up, filled, 81% on S, 10% on Pt, 9% on Co", "1.23: up, empty, 59% on S, 38% on Pt", "1.74: up, empty, 58% on S, 30% on Pt, 12% on Co", "2.16: up, empty, 62% on S, 27% on Pt, 12% on Co", "1.10: down, empty, 60% on S, 37% on Pt", "1.97: down, empty, 53% on S, 45% on Pt", "2.64: down, empty, 45% on S, 31% on Pt, 24% on Co"], "r²SCAN+rVV10 with spin–orbit coupling": ["0.28: filled", "0.57: empty", "0.81: empty", "0.92: empty", "1.23: empty", "1.41: empty", "1.66: empty", "1.74: empty"]}, "charge_correction_eV": 0.78, "nearest_atoms": ["Co 0.00 -1.07 -0.12", "S 1.69 -1.97 1.16", "S -1.69 -1.97 1.16", "S 1.70 0.04 -1.17", "S -1.70 0.04 -1.17", "S 0.00 -3.10 -1.35", "Pt -1.76 2.09 -0.04", "Pt 1.77 2.09 -0.04", "S 0.00 3.10 -1.23", "Pt -1.75 -4.01 -0.05", "Pt 1.75 -4.01 -0.05", "S 3.47 1.07 1.23", "S -3.47 1.07 1.23", "S -1.74 4.09 1.22", "S 1.75 4.09 1.22", "Pt 3.50 -0.97 0.00", "Pt -3.50 -0.97 0.00"], "next_states_found": [{"higher_by_eV": {"HSE06": 0.19}, "net_spin_μB": 0, "structure": "One Co lies 0.11 Å sideways from a site of Pt, with 5 S at 2.19, 2.24 (×2) and 2.27 (×2) Å. A site of S is empty, and around it Pt–Pt is 3.51 Å, against 3.53 Å in the perfect sheet. The two sites are 2.37 Å apart."}, {"higher_by_eV": {"HSE06": 0.58}, "net_spin_μB": 4, "structure": "One Co lies 0.21 Å along the normal and 0.32 Å sideways from a site of Pt, with 5 S at 2.28 (×4) and 2.30 Å. A site of S is empty, and around it Pt–Pt is 3.40 Å, against 3.53 Å in the perfect sheet. The two sites are 2.38 Å apart."}]}, {"charge": 0, "method": "HSE06", "net_spin_μB": 1, "structure": "One Co lies 0.11 Å along the normal and 0.08 Å sideways from a site of Pt, with 5 S at 2.28 (×2), 2.31 (×2) and 2.40 Å. A site of S is empty, and around it Pt–Pt is 3.42 Å, against 3.53 Å in the perfect sheet. The two sites are 2.38 Å apart.", "largest_moments_μB": ["Co 2.02", "Pt -0.18", "S -0.17", "Pt -0.17", "S -0.16", "S 0.11", "S -0.08"], "Bader_charges_e": ["Co +0.95"], "one_electron_levels_in_the_gap_eV": {"HSE06": ["0.03: up, filled, 75% on S, 23% on Pt", "0.11: up, filled, 78% on S, 19% on Pt", "0.38: up, filled, 80% on S, 11% on Pt, 10% on Co", "1.63: up, empty, 56% on S, 41% on Pt", "2.02: up, empty, 63% on S, 21% on Co, 16% on Pt", "2.43: up, empty, 56% on S, 41% on Pt", "0.01: down, filled, 76% on S, 20% on Pt", "0.65: down, filled, 63% on S, 35% on Pt", "1.81: down, empty, 52% on S, 47% on Pt"], "r²SCAN+rVV10 with spin–orbit coupling": ["0.11: filled", "0.17 (×2): filled", "0.20: filled", "0.26 (×2): filled", "0.46: filled", "0.80: empty", "1.32: empty", "1.64: empty", "1.75: empty", "1.89: empty"]}, "nearest_atoms": ["Co 0.00 -1.06 -0.14", "S 1.69 -1.98 1.15", "S -1.69 -1.97 1.15", "S 1.69 0.03 -1.20", "S -1.69 0.04 -1.21", "Pt 1.71 2.07 -0.05", "Pt -1.71 2.08 -0.05", "S 0.00 -3.13 -1.35", "S 0.00 3.10 -1.26", "Pt -1.75 -4.03 -0.04", "Pt 1.75 -4.03 -0.04", "S 3.45 1.05 1.22", "S -3.45 1.05 1.22", "S -1.73 4.09 1.20", "Pt -3.49 -0.98 -0.02", "Pt 3.49 -0.98 -0.02", "S 1.73 4.09 1.20"], "next_states_found": [{"higher_by_eV": {"HSE06": 0.13}, "net_spin_μB": 3, "structure": "One Co lies 0.13 Å along the normal and 0.12 Å sideways from a site of Pt, with 5 S at 2.29 (×2), 2.30 (×2) and 2.40 Å. A site of S is empty, and around it Pt–Pt is 3.43 Å, against 3.53 Å in the perfect sheet. The two sites are 2.38 Å apart."}, {"higher_by_eV": {"HSE06": 0.2}, "net_spin_μB": 1, "structure": "One Co lies 0.08 Å sideways from a site of Pt, with 5 S at 2.22 and 2.27 (×4) Å. A site of S is empty, and around it Pt–Pt is 3.41 Å, against 3.53 Å in the perfect sheet. The two sites are 2.38 Å apart."}]}, {"charge": -1, "method": "HSE06", "net_spin_μB": 2, "structure": "One Co lies 0.12 Å along the normal and 0.10 Å sideways from a site of Pt, with 5 S at 2.27 (×2), 2.31 (×2) and 2.41 Å. A site of S is empty, and around it Pt–Pt is 3.43 Å, against 3.53 Å in the perfect sheet. The two sites are 2.38 Å apart.", "largest_moments_μB": ["Co 2.06", "Pt 0.34", "Pt -0.34", "S 0.33", "S -0.31", "S 0.12", "S -0.07"], "Bader_charges_e": ["Co +0.97"], "one_electron_levels_in_the_gap_eV": {"HSE06": ["0.03: up, filled, 81% on S, 18% on Pt", "0.08: up, filled, 73% on S, 24% on Pt", "0.19: up, filled, 74% on S, 23% on Pt", "0.35: up, filled, 80% on S, 12% on Pt, 9% on Co", "0.84: up, filled, 61% on S, 36% on Pt", "2.15: up, empty, 63% on S, 21% on Co, 15% on Pt", "2.43: up, empty, 55% on S, 43% on Pt", "0.02: down, filled, 77% on S, 19% on Pt", "0.08 (×2): down, filled, 76% on S, 20% on Pt", "0.77: down, filled, 61% on S, 37% on Pt", "2.37: down, empty, 52% on S, 45% on Pt"], "r²SCAN+rVV10 with spin–orbit coupling": ["0.06 (×2): filled", "0.11 (×2): filled", "0.23 (×2): filled", "0.31 (×2): filled", "0.44 (×2): filled", "0.76 (×2): filled", "1.69 (×2): empty", "1.97 (×2): empty"]}, "charge_correction_eV": 0.8, "nearest_atoms": ["Co -0.01 -1.07 -0.15", "S 1.69 -1.97 1.14", "S -1.69 0.04 -1.20", "S 1.68 0.05 -1.19", "S -1.69 -1.97 1.15", "Pt 1.72 2.08 -0.03", "Pt -1.71 2.08 -0.03", "S 0.01 -3.15 -1.36", "S 0.00 3.09 -1.23", "Pt -1.74 -4.03 -0.04", "Pt 1.75 -4.02 -0.04", "S 3.48 1.07 1.20", "S -3.46 1.06 1.20", "Pt -3.49 -0.97 -0.02", "Pt 3.49 -0.96 -0.02", "S -1.74 4.10 1.19", "S 1.76 4.10 1.18"], "next_states_found": [{"higher_by_eV": {"HSE06": 0.11}, "net_spin_μB": 0, "structure": "One Co lies 0.05 Å along the normal and 0.07 Å sideways from a site of Pt, with 5 S at 2.22, 2.25 (×2) and 2.28 (×2) Å. A site of S is empty, and around it Pt–Pt is 3.37 Å, against 3.53 Å in the perfect sheet. The two sites are 2.37 Å apart. Its moments are opposed (a broken-symmetry state), so this isn't a true gap between multiplets."}, {"higher_by_eV": {"HSE06": 0.19}, "net_spin_μB": 4, "structure": "One Co lies 0.12 Å along the normal and 0.12 Å sideways from a site of Pt, with 5 S at 2.28 (×2), 2.31 (×2) and 2.40 Å. A site of S is empty, and around it Pt–Pt is 3.51 Å, against 3.53 Å in the perfect sheet. The two sites are 2.38 Å apart."}]}, {"charge": -2, "method": "HSE06", "net_spin_μB": 3, "structure": "One Co lies 0.20 Å along the normal and 0.08 Å sideways from a site of Pt, with 5 S at 2.36, 2.38 (×2) and 2.49 (×2) Å. A site of S is empty, and around it Pt–Pt is 3.49 Å, against 3.53 Å in the perfect sheet. The two sites are 2.38 Å apart.", "largest_moments_μB": ["Co 2.58", "Pt 0.38", "Pt -0.34", "S 0.32", "S -0.30", "S 0.08", "S 0.07"], "Bader_charges_e": ["Co +1.01"], "one_electron_levels_in_the_gap_eV": {"HSE06": ["0.00: up, filled, 79% on S, 21% on Pt", "0.06: up, filled, 65% on S, 35% on Pt", "0.10: up, filled, 84% on S, 15% on Pt", "0.28: up, filled, 74% on S, 23% on Pt", "0.37: up, filled, 70% on S, 25% on Pt, 6% on Co", "0.53: up, filled, 76% on S, 15% on Pt, 9% on Co", "0.99: up, filled, 61% on S, 34% on Pt", "1.20: up, filled, 74% on S, 14% on Co, 12% on Pt", "2.51: up, empty, 53% on S, 46% on Pt", "0.01: down, filled, 78% on S, 21% on Pt", "0.04: down, filled, 65% on S, 33% on Pt", "0.09: down, filled, 67% on S, 24% on Pt, 10% on Co", "0.18: down, filled, 81% on S, 16% on Pt", "0.23: down, filled, 67% on S, 18% on Co, 15% on Pt", "0.33: down, filled, 70% on S, 21% on Pt, 9% on Co", "0.54: down, filled, 66% on S, 19% on Pt, 15% on Co", "0.90: down, filled, 60% on S, 37% on Pt", "2.50: down, empty, 52% on S, 46% on Pt"], "r²SCAN+rVV10 with spin–orbit coupling": ["0.12 (×3): filled", "0.14: filled", "0.18 (×2): filled", "0.28 (×2): filled", "0.38: filled", "0.65: filled", "0.71: filled", "0.76: filled", "0.80: filled", "0.90: filled", "0.98: filled", "1.04: filled", "1.41: filled", "1.80: empty", "1.85: empty"]}, "charge_correction_eV": 3.25, "nearest_atoms": ["Co 0.01 -1.06 -0.24", "S 1.80 0.08 -1.27", "S -1.79 -2.00 1.20", "S -0.01 -3.18 -1.33", "S -1.81 0.08 -1.28", "S 1.79 -2.01 1.21", "Pt -1.75 2.08 -0.07", "Pt 1.74 2.08 -0.07", "S 0.00 3.07 -1.25", "Pt 1.75 -4.04 -0.02", "Pt -1.76 -4.03 -0.02", "S -3.49 1.06 1.17", "S 3.48 1.06 1.18", "S 1.74 4.09 1.18", "S -1.75 4.09 1.17", "Pt 3.50 -0.97 -0.03", "Pt -3.51 -0.97 -0.04"], "next_states_found": [{"higher_by_eV": {"HSE06": 0.22}, "net_spin_μB": 1, "structure": "One Co lies 0.05 Å along the normal and 0.05 Å sideways from a site of Pt, with 5 S at 2.25 (×2), 2.29 (×2) and 2.48 Å. A site of S is empty, and around it Pt–Pt is 3.43 Å, against 3.53 Å in the perfect sheet. The two sites are 2.37 Å apart. Its moments are opposed (a broken-symmetry state), so this isn't a true gap between multiplets."}, {"higher_by_eV": {"HSE06": 0.23}, "net_spin_μB": 3, "structure": "One Co lies 0.10 Å along the normal and 0.10 Å sideways from a site of Pt, with 5 S at 2.25, 2.28, 2.31 (×2) and 2.42 Å. A site of S is empty, and around it Pt–Pt is 3.39 Å, against 3.53 Å in the perfect sheet. The two sites are 2.38 Å apart. Of the host's atoms, these have drawn apart: Pt–S from 2.38 to 2.89 Å."}]}], "run_times": ["r²SCAN+rVV10 single point in our DFT code (36 atoms): 13 s on 4 vCPUs (AMD EPYC).", "r²SCAN+rVV10 rough relaxations of the search, up to eight in turn, in our DFT code, 19 runs (35 atoms): 45 to 1,464 s each on 4 vCPUs (AMD EPYC 9755).", "relaxations with a learned potential, and not DFT (35 atoms): 6 s on one shared H100.", "r²SCAN+rVV10 single point in our DFT code, 7 runs (74 to 75 atoms): 23 to 185 s each on 16 vCPUs (AMD EPYC, AMD EPYC 9755).", "r²SCAN+rVV10 relaxation in our DFT code, 14 runs (74 atoms): 76 to 297 s each on 16 vCPUs (AMD EPYC 9755, AMD EPYC 9845, Intel Xeon 6975P-C).", "HSE06 single point in our DFT code (75 atoms): 12 s on one H200.", "HSE06 relaxation in our DFT code, 18 runs (74 atoms): 10 to 31 s each on one H100.", "HSE06 search for a lower electronic state in our DFT code, 6 runs (74 atoms): 42 to 86 s each on one H100.", "r²SCAN+rVV10 search for a lower electronic state in our DFT code, 6 runs (74 atoms): 520 to 1,644 s each on 16 vCPUs (AMD EPYC 9755).", "screened hybrid single point in our DFT code (75 atoms): 20 s on one H200.", "screened hybrid single point with a search for a lower electronic state in our DFT code, 5 runs (74 atoms): 76 to 100 s each on one H100.", "rev-vdW-DF2 single point in our DFT code (75 atoms): 12 s on 16 vCPUs (AMD EPYC).", "rev-vdW-DF2 relaxation with a search for a lower electronic state in our DFT code, 5 runs (74 atoms): 72 to 301 s each on 16 vCPUs (AMD EPYC 9755, Intel Xeon 6975P-C).", "r²SCAN+rVV10 spin–orbit single point in our DFT code (75 atoms): 12 s on one H200.", "r²SCAN+rVV10 spin–orbit single point with a search for a lower electronic state in our DFT code, 5 runs (74 atoms): 14 to 37 s each on one H100."]}